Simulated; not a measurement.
{"formula": "CuGa2O4", "space_group": "P4_122", "property": "Bader charges", "method": {"name": "r²SCAN+U (U = 3 eV on Cu), with Bader's analysis of the density", "program": "our DFT code", "known_error": "In our tests on over 100 crystals, our DFT code's and VASP's mean charges of an element differed by 0.01 e in the median, and by about 0.3 e at most, in perchlorates, where our DFT code's match a calculation with all the electrons."}, "notes": ["Sites are numbered by element in the order of the structure's list, and are given only where an element's atoms differ by 0.05 e or more.", "A Bader charge is not an oxidation state: in a salt it's usually smaller, and in an alloy it also counts how the atoms share the space.", "Our own script averages the atoms' charges, and gives any maximum of the density on a bond between two like atoms of a non-metal or metalloid to those atoms.", "The remaining notes are on the crystal's structure and ground state.", "In our tests on ten oxides and oxychlorides of divalent Cu, the gap in r²SCAN with a U missed measured ones by 0.4 eV on average, and was from 1.0 too narrow to 0.4 too wide.", "r²SCAN+U can choose the wrong magnetic order, or give one to a crystal that really has none."], "structure": {"cell": {"a": 5.756, "c": 8.638}, "sites": [["Cu", "4a", 0, 0.241, 0], ["Ga", "4b", 0.5, 0.2417, 0], ["Ga", "4c", 0.2549, 0.2549, 0.375], ["O", "8d", 0.0148, 0.2573, 0.7396], ["O", "8d", 0.2573, 0.4837, 0.9901]], "relaxed_in": "r²SCAN+U (U = 3 eV on Cu)", "starting_structure": "a calculated one from the Open Quantum Materials Database"}, "values": {"mean_charges_e": {"Cu": 1.24, "Ga": 1.97, "O": -1.3}, "charges_of_unlike_sites_e": {"Ga1": 2.01, "Ga2": 1.94}, "mean_basin_volumes_Å3": {"Cu": 8.5, "Ga": 7.8, "O": 11.8}}, "ground_state": {"method": "r²SCAN+U", "program": "our DFT code", "energy_above_hull_meV_per_atom": 21, "magnetic_order": "antiferromagnetic"}, "run_times": {"this_property": ["Our DFT code, r²SCAN+U single point with Bader charges (56 atoms, 96 k-points, spin-polarised): 1.8 min on 16 vCPUs (AMD EPYC)."]}}